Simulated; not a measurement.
{"material": "amorphous In₈₂Zn₁₃Sn₅ oxide", "family": "amorphous oxide semiconductors", "design": {"base": "In", "second": "Zn", "second_percent": 13, "third": "Sn", "third_percent": 5, "fourth": null, "fourth_percent": 0}, "nominal_atomic_percent": {"In": 33.33, "O": 59.35, "Sn": 2.03, "Zn": 5.28}, "method": "One cell of this glass, which learned potentials quenched from the melt and DFT then relaxed. One cell's values scatter about the glass's. Springs kept the hot anions from pairing. So fast a quench leaves more disorder than a real glass has, and the composition may really crystallise or unmix. VASP then calculated the cells in r²SCAN+rVV10 at one k-point, without spin. A cell counts as relaxed if no force is over 0.15 eV/Å. A learned potential proposes how the ions follow a strain or a field, and directions in which it slides are pinned. That can leave one cell's modulus a fifth too high. The moduli are Voigt's averages, an upper bound. Neighbours are counted within 1.32 times the cation's usual distance to its three nearest anions, and their means are over the cations. The mean bond length averages each kind of bond's median. The formation energy is from the elements' crystals and molecules, whose runs had their own cutoff and k-meshes, with no correction. The electrons' responses are plain r²SCAN's. ε∞ is from our DFT code, by perturbation theory on a 3×3×3 mesh, with the cells as VASP had relaxed them. The ions' part of κ is VASP's, with Born charges from a finite field at one k-point. The spectrum is VASP's, of independent electrons on a 3×3×3 mesh, with the empty bands raised by HSE06's shift. Tauc's line is fitted where α is 30,000 to 200,000 per cm, and no gap is given where it ends well below the cells' lowest transitions. The index is at 633 nm, from our DFT code's ε∞, with that spectrum's dispersion.", "check_against_measurements": {"summary": "Against measurements on dense films and bulk glasses of oxides and oxynitrides, this method's mean error, and its root-mean-square error in a change, were: density 1% low and 5% (45 cases); Young's modulus 18% low and 21% (29 cases); index 1% high and 3% (34 cases); dielectric constant κ 3% low and 37% (76 cases); Tauc gap 13% low and 23% (31 cases, and 1 with no value). Over amorphous materials of all sorts, they were 1% high and 2% for 50 bond lengths, and 1% high and 13% for 53 coordination numbers. No formation energy or thermal conductivity was compared. Those cases had ε∞ from VASP's finite field at one k-point, so the index and κ with our DFT code's ε∞ haven't been compared with measurements.", "properties": {"density": {"bar": "met", "least_change_taken_as_resolved": "12%"}, "Young's modulus": {"bar": "missed, with an error in a change of 21% (23% among films), against a bar of 11% and 64% for predicting no change", "least_change_taken_as_resolved": "26%"}, "refractive index": {"bar": "missed, with an error in a change of 4.1% among films, against a bar of 3.5% and 19% for predicting no change", "least_change_taken_as_resolved": "7%"}, "dielectric constant κ": {"bar": "missed, with an error in a change of 37% (45% among films), against a bar of 15% and 90% for predicting no change", "least_change_taken_as_resolved": "57%"}, "mean bond length": {"bar": "missed, with an error in a change of 2.7% among films, against a bar of 2% and 22% for predicting no change", "least_change_taken_as_resolved": "4%"}, "mean coordination number": {"bar": "missed, with an error in a change of 13% (15% among films), against a bar of 10% and 69% for predicting no change", "least_change_taken_as_resolved": "17%"}}}, "atoms_in_the_cell": {"In": 34, "O": 60, "Sn": 2, "Zn": 5}, "density_g_per_cm3": 6.736, "youngs_modulus_gpa": 102.84, "mean_coordination": 5.415, "mean_bond_length_angstrom": 2.144, "formation_energy_ev_per_atom": -1.735, "static_dielectric_constant": 27.937, "refractive_index": 2.218, "bulk_modulus_gpa": 108.721, "shear_modulus_gpa": 38.306, "electronic_dielectric_constant": 4.567, "hse06_gap_between_levels_at_gamma_ev": 1.893, "failures": [], "structure_from_the_learned_potential": {"cubic_cell_side_angstrom": 11.054, "positions_angstrom": {"In": [[7.745, 7.253, 10.312], [4.618, 8.801, 0.253], [6.872, 6.089, 1.996], [0.297, 3.57, 7.215], [3.075, 8.928, 5.794], [10.04, 7.158, 2.141], [4.848, 0.067, 2.554], [8.463, 10.373, 9.942], [0.033, 8.479, 9.948], [8.001, 2.375, 1.616], [0.854, 0.191, 7.535], [9.049, 7.106, 7.293], [1.915, 6.227, 7.84], [10.467, 1.778, 10.366], [8.908, 1.072, 7.066], [1.859, 8.994, 2.43], [5.61, 2.731, 7.136], [3.249, 1.479, 5.562], [5.409, 3.665, 3.993], [1.997, 1.345, 2.021], [2.109, 6.18, 0.15], [7.343, 9.344, 2.001], [7.061, 0.997, 4.537], [4.896, 3.702, 0.715], [8.155, 4.163, 8.048], [6.084, 10.107, 7.136], [7.947, 8.8, 4.783], [10.099, 4.99, 10.61], [4.898, 6.032, 9.466], [2.828, 2.915, 9.527], [5.47, 0.845, 10.219], [8.614, 4.121, 4.619], [10.876, 1.609, 4.484], [5.828, 6.266, 6.498]], "O": [[3.267, 7.573, 10.078], [0.683, 10.841, 3.205], [5.286, 5.963, 4.506], [0.41, 5.556, 1.208], [9.929, 0.391, 8.772], [10.988, 5.663, 6.805], [0.642, 6.477, 9.637], [10.192, 5.436, 3.854], [0.351, 8.034, 3.565], [8.483, 8.895, 0.343], [2.908, 7.184, 1.733], [1.881, 5.63, 4.162], [9.075, 9.969, 3.216], [9.274, 8.528, 8.911], [8.989, 0.594, 0.527], [4.231, 4.599, 2.5], [1.533, 7.694, 6.385], [1.256, 2.052, 6.135], [5.942, 10.525, 0.83], [3.225, 10.178, 1.475], [7.313, 4.28, 2.872], [8.882, 1.982, 3.6], [8.78, 6.182, 0.771], [3.383, 2.102, 0.471], [0.722, 0.553, 0.54], [8.078, 5.441, 6.284], [10.107, 3.513, 8.964], [0.853, 2.709, 3.072], [7.812, 10.683, 6.009], [2.438, 10.759, 6.307], [4.468, 8.9, 7.248], [4.174, 3.334, 5.675], [6.434, 2.42, 0.173], [8.747, 5.892, 9.063], [4.536, 2.085, 8.791], [1.324, 1.515, 9.171], [3.462, 4.729, 10.498], [5.306, 0.77, 6.08], [1.394, 9.673, 8.952], [3.974, 6.321, 7.576], [1.962, 4.214, 8.193], [8.11, 7.472, 3.114], [3.386, 8.348, 3.918], [6.34, 10.117, 3.749], [5.934, 7.882, 9.69], [3.924, 10.434, 9.94], [0.167, 8.685, 0.967], [6.101, 5.391, 0.107], [9.713, 2.859, 6.065], [7.057, 8.037, 6.554], [7.502, 2.235, 8.027], [9.688, 3.238, 0.617], [5.784, 7.854, 1.725], [6.917, 3.018, 5.369], [9.841, 8.056, 5.625], [10.489, 0.041, 5.923], [6.755, 10.792, 8.955], [6.053, 1.833, 2.872], [6.074, 4.774, 8.031], [3.385, 1.112, 3.535]], "Sn": [[3.617, 6.364, 3.425], [0.313, 6.663, 5.073]], "Zn": [[0.685, 4.548, 2.87], [2.162, 0.005, 10.406], [10.619, 9.715, 4.504], [10.317, 10.622, 1.694], [3.306, 9.022, 8.739]]}}, "structure_relaxed_by_dft": {"cubic_cell_side_angstrom": 11.02, "positions_angstrom": {"In": [[7.667, 7.172, 10.306], [4.587, 8.763, 0.228], [6.838, 6.067, 2.024], [0.304, 3.568, 7.203], [3.066, 8.928, 5.74], [10.004, 7.134, 2.143], [4.826, 0.049, 2.549], [8.425, 10.313, 9.915], [0.008, 8.454, 9.92], [7.983, 2.354, 1.616], [0.838, 0.186, 7.534], [9.017, 7.095, 7.276], [1.905, 6.243, 7.835], [10.427, 1.765, 10.343], [8.868, 1.059, 7.062], [1.84, 8.976, 2.402], [5.597, 2.732, 7.12], [3.24, 1.486, 5.568], [5.388, 3.652, 3.975], [1.999, 1.33, 2.02], [2.095, 6.162, 0.135], [7.319, 9.31, 1.992], [7.039, 0.986, 4.525], [4.908, 3.699, 0.697], [8.145, 4.152, 8.006], [6.058, 10.057, 7.12], [7.919, 8.77, 4.776], [10.066, 4.97, 10.582], [4.868, 6.012, 9.403], [2.81, 2.909, 9.51], [5.449, 0.843, 10.187], [8.595, 4.106, 4.604], [10.846, 1.598, 4.477], [5.808, 6.251, 6.462]], "O": [[3.227, 7.528, 9.983], [0.692, 10.815, 3.219], [5.304, 5.966, 4.452], [0.419, 5.536, 1.208], [9.896, 0.382, 8.761], [10.958, 5.652, 6.789], [0.602, 6.454, 9.615], [10.172, 5.416, 3.845], [0.362, 8.008, 3.552], [8.451, 8.824, 0.34], [2.922, 7.196, 1.685], [1.906, 5.639, 4.133], [9.043, 9.941, 3.21], [9.241, 8.523, 8.859], [8.934, 0.576, 0.538], [4.233, 4.604, 2.467], [1.536, 7.694, 6.353], [1.255, 2.053, 6.117], [5.925, 10.485, 0.823], [3.193, 10.171, 1.44], [7.287, 4.249, 2.86], [8.865, 1.968, 3.596], [8.752, 6.137, 0.791], [3.389, 2.08, 0.476], [0.707, 0.547, 0.548], [8.052, 5.434, 6.251], [10.08, 3.493, 8.948], [0.869, 2.701, 3.073], [7.79, 10.641, 5.993], [2.474, 10.738, 6.374], [4.463, 8.824, 7.19], [4.158, 3.348, 5.656], [6.437, 2.422, 0.155], [8.719, 5.876, 9.038], [4.52, 2.095, 8.768], [1.316, 1.515, 9.152], [3.459, 4.714, 10.477], [5.294, 0.764, 6.067], [1.377, 9.643, 8.938], [3.953, 6.263, 7.505], [1.947, 4.229, 8.203], [8.081, 7.443, 3.116], [3.403, 8.365, 3.865], [6.306, 10.067, 3.746], [5.893, 7.877, 9.641], [3.921, 10.389, 9.886], [0.15, 8.662, 0.972], [6.103, 5.413, 0.09], [9.676, 2.855, 6.065], [7.036, 8.012, 6.548], [7.478, 2.229, 8.025], [9.663, 3.222, 0.629], [5.746, 7.825, 1.72], [6.898, 3.003, 5.356], [9.811, 8.028, 5.599], [10.458, 0.035, 5.923], [6.733, 10.767, 8.921], [6.026, 1.82, 2.853], [6.064, 4.762, 8.011], [3.371, 1.079, 3.551]], "Sn": [[3.634, 6.378, 3.378], [0.325, 6.641, 5.059]], "Zn": [[0.707, 4.534, 2.864], [2.161, 11.008, 10.389], [10.591, 9.675, 4.507], [10.273, 10.591, 1.698], [3.278, 9.014, 8.663]]}}, "run_times": ["r²SCAN response to a field in our DFT code, 4 runs (101 to 103 atoms): 29 to 48 s each on one H100."]}